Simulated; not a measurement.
{"formula": "PdPt3Ga4", "space_group": "R3", "property": "plasma frequency and Fermi velocity", "method": {"name": "r²SCAN", "program": "The DFT code and BoltzTraP2 26.3.1", "known_error": "In our tests on 28 metals, its plasma frequencies missed the measured ones by 13% in the median and were mostly too high, most of all in the magnets Fe and FeSn, at 1.7 and 2.6 times the measured."}, "notes": ["BoltzTraP2 interpolated the bands from 342 irreducible k-points. The sums over the Fermi surface are at 300 K, without spin–orbit coupling. The plasma frequency is Drude's, unscreened. All electrons are taken to have one mean free path λ, which isn't calculated. Correlations that make electrons heavier are left out."], "values": {"plasma_frequency_eV": 3.38, "rms_fermi_velocity_1e5_m_per_s": 5.62, "resistivity_times_mean_free_path_1e-16_ohm_m2": 25.0, "lowest_plasma_frequency_eV": 3.18, "highest_plasma_frequency_eV": 3.47, "resistivity_times_mean_free_path_along_best_axis_1e-16_ohm_m2": 23.9, "resistivity_times_mean_free_path_along_worst_axis_1e-16_ohm_m2": 27.7}, "structure": {"cell": {"a": 6.937, "c": 8.548}, "sites": [["Pd", "3a", 0, 0, 0], ["Pt", "9b", 0.0273, 0.7612, 0.4717], ["Ga", "3a", 0, 0, 0.6969], ["Ga", "9b", 0.1031, 0.3937, 0.9067]], "relaxed_in": "r²SCAN", "starting_structure": "a calculated one from the Open Quantum Materials Database"}, "ground_state": {"method": "r²SCAN", "program": "dft", "energy_above_hull_meV_per_atom": 13, "magnetic_order": "none"}, "notes_on_the_results": {"notes": ["The plasma frequency is 3.47 eV in the ab plane and 3.18 along c, with a root mean square of 3.38. On their own k-mesh, these sums have 0.21 states per eV and atom at the Fermi level.", "The resistivity times λ is 23.9 × 10⁻¹⁶ Ω m² in the ab plane and 27.7 along c, with a harmonic mean of 25.0."]}, "run_times": {"this_property": ["r²SCAN single point with band energies (8 atoms, 432 k-points, bands at 120 k-points): 34 s on 4 vCPUs (AMD EPYC).", "r²SCAN single point with band energies, 2 runs (8 atoms, 432 k-points): 15 s (bands at 320 k-points) and 18 s (bands at 342 k-points) on 16 vCPUs (AMD EPYC).", "BoltzTraP2, band interpolation and Boltzmann transport, 2 runs (8 atoms, 4 bands): 4 s (120 irreducible k-points) and 5 s (342 irreducible k-points) on 4 vCPUs (AMD EPYC).", "Together these used 12 vCPU-minutes."]}}